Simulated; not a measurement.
{"formula": "Al4CON2", "space_group": "I-42m", "property": "effective masses", "method": {"name": "r²SCAN without spin–orbit coupling or phonons, as the bare bands' conductivity masses, averaged over each edge's carriers at 300 K", "program": "The DFT code and BoltzTraP2 26.3.1", "known_error": "In our tests against HSE06 with spin–orbit coupling, r²SCAN's mean masses were 8% off for the electrons of 12 semiconductors and 13% off for the holes of nine, which were mostly too light."}, "notes": ["A carrier's mass is the harmonic mean over directions.", "The distance to the next band is the least at one k-point, among the states within 0.1 eV of the edge.", "Coordinates of k are in the reciprocal axes of the conventional cell.", "The remaining notes are on the crystal's structure and ground state.", "The gap in r²SCAN is typically 20 to 30% too narrow, by our tests."], "values": {"electron_mass_mₑ": 0.42, "electron_masses_by_direction_mₑ": {"in the ab plane": 0.44, "along c": 0.37}, "electron_density_of_states_mass_mₑ": 0.41, "effective_density_of_conduction_states_at_300_K_per_cm3": 6.6e+18, "conduction_bottom_at": "zone-boundary point k = (0, 0, 1)", "distance_to_the_next_conduction_band_eV": 0.61, "hole_mass_mₑ": 1.0, "hole_masses_by_direction_mₑ": {"in the ab plane": 1.5, "along c": 0.67}, "hole_density_of_states_mass_mₑ": 2.4, "effective_density_of_valence_states_at_300_K_per_cm3": 9.1e+19, "valence_top_at": "zone-boundary point k = (0.5, 0.5, 0)", "distance_to_the_next_valence_band_eV": 0.49}, "structure": {"cell": {"a": 4.391, "c": 8.96}, "sites": [["Al", "8i", 0.2441, 0.2441, 0.1277], ["C", "2a", 0, 0, 0], ["O", "2b", 0, 0, 0.5], ["N", "4d", 0, 0.5, 0.25]], "relaxed_in": "r²SCAN", "starting_structure": "a calculated one from the Alexandria database"}, "ground_state": {"method": "r²SCAN", "program": "dft", "energy_above_hull_meV_per_atom": 72, "magnetic_order": "none"}, "run_times": {"this_property": ["r²SCAN single point with band energies, 6 runs (8 atoms, 128 k-points): from 6 s (bands at 23 k-points) to 15 s (bands at 320 k-points) on 4 vCPUs (AMD EPYC), summing to 64 s.", "BoltzTraP2, band interpolation and Boltzmann transport (8 atoms, 2 bands, 494 irreducible k-points): 22 s on 4 vCPUs (Intel Xeon).", "Together these used 5.7 vCPU-minutes."]}}